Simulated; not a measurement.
{"material": "amorphous Si₆₄N₃₆ at 2.550 g/cm³", "nominal_atomic_percent": {"N": 36.0, "Si": 64.0}, "how_its_cells_were_made": "Learned potentials (NEPs) cooled 6 melts of about 100 atoms (starting temperature 2900 to 3500 K) at 5.8 to 24 K/ps, at the stated density. Of several coolings of each, the amorphous one of lowest energy was annealed by the learned potential PET-MAD. The amorphous ones were 6 from NEP89. VASP, in r²SCAN+rVV10 without spin, then relaxed each glass's atoms at 0 K. Springs hindered gas molecules from forming while it was hot. The density is an input. So fast a quench leaves far more dangling bonds than a real film has, and the composition may really crystallise or unmix.", "cell": "Number 6 of 6. One cell's values scatter about the glass's.", "atoms_in_the_cell": {"N": 36, "Si": 64}, "structure": {"method": "A learned potential's quench, last relaxed in r²SCAN+rVV10 by our DFT code.", "cubic_cell_side_angstrom": 11.444, "positions_angstrom": {"N": [[10.75, 4.9, 8.98], [8.64, 3.53, 3.42], [11.05, 1.03, 5.62], [6.49, 4.99, 4.39], [4.99, 0.29, 2.15], [6.13, 3.58, 6.66], [4.11, 3.58, 4.71], [6.6, 10.63, 3.99], [1.91, 10.76, 5.54], [6.46, 2.06, 4.23], [8.75, 5.06, 6.97], [2.77, 0.28, 0.35], [2.05, 2.2, 5.77], [4.11, 0.67, 4.62], [8.87, 6.46, 3.62], [4.17, 6.46, 4.88], [9.02, 0.74, 3.7], [7.7, 10.67, 1.54], [2.63, 2.05, 2.8], [1.26, 0.51, 7.92], [2.31, 10.8, 2.87], [9.1, 9.21, 3.71], [2.15, 5.05, 6.19], [2.21, 7.97, 6.16], [4.11, 9.26, 4.48], [6.25, 6.34, 6.84], [1.63, 3.35, 8.41], [8.61, 2.42, 6.02], [11.1, 9.07, 5.6], [6.59, 7.85, 4.47], [11.25, 6.55, 6.82], [8.71, 7.71, 6.2], [11.14, 3.66, 6.5], [5.56, 10.51, 11.08], [5.56, 8.88, 2.03], [11.15, 2.48, 2.93]], "Si": [[5.93, 10.44, 1.29], [10.45, 5.06, 7.27], [4.41, 5.44, 9.55], [8.83, 10.61, 0.13], [5.86, 6.44, 5.13], [0.97, 4.62, 9.49], [10.21, 2.17, 6.62], [0.7, 3.54, 0.11], [8.33, 7.85, 4.52], [10.33, 4.93, 0.67], [1.95, 10.13, 11.44], [0.54, 10.83, 2.75], [10.91, 9.03, 3.87], [3.23, 0.55, 1.98], [8.45, 10.97, 9.17], [3.13, 7.84, 4.7], [10.25, 9.43, 8.72], [9.32, 4.99, 10.04], [7.82, 5.05, 3.3], [1.55, 1.75, 9.13], [8.18, 2.14, 4.35], [3.48, 5.93, 1.2], [7.29, 5.64, 1.08], [1.58, 6.54, 6.92], [3.18, 5.04, 4.78], [7.85, 3.31, 9.42], [6.27, 11.0, 8.09], [5.79, 3.51, 4.95], [5.81, 7.24, 10.32], [11.22, 11.03, 0.47], [8.2, 10.67, 3.23], [11.16, 1.61, 10.66], [2.75, 9.1, 9.49], [1.21, 9.38, 6.29], [5.55, 7.27, 1.25], [9.74, 3.17, 2.13], [1.85, 7.87, 1.02], [5.74, 4.91, 7.71], [8.05, 6.94, 9.63], [1.22, 0.74, 6.21], [11.01, 7.28, 0.62], [5.6, 0.6, 10.14], [7.82, 3.54, 7.08], [7.92, 6.61, 7.28], [8.7, 1.81, 0.43], [10.79, 1.01, 3.88], [3.15, 10.69, 4.39], [4.29, 3.78, 11.27], [1.43, 3.56, 6.68], [6.51, 2.58, 11.19], [9.48, 8.46, 10.7], [3.2, 2.14, 4.48], [1.27, 3.05, 2.33], [3.39, 1.43, 10.56], [0.99, 10.24, 8.38], [5.61, 0.61, 3.77], [5.69, 9.13, 3.76], [10.31, 8.06, 6.75], [5.22, 9.46, 9.67], [1.26, 7.47, 3.22], [2.34, 6.6, 9.14], [1.93, 5.24, 2.89], [9.56, 1.58, 8.89], [9.15, 6.82, 1.93]]}}, "density": {"method": "It's an input.", "g_per_cm3": 2.55}, "pressure": {"method": "The static pressure at that density, in r²SCAN+rVV10 by our DFT code.", "known_error": "It was within 1.5 GPa of VASP's in 19 films. It depends on the quench, and isn't a prediction of a deposited film's stress.", "gpa": -2.6}, "thermal_conductivity": {"method": "Calculated by the harmonic theory of Allen and Feldman, in r²SCAN+rVV10 without spin, by our plane-wave PAW DFT code. That relaxed the cell's atoms again at its volume, to 0.003 eV/Å, and found its force constants by perturbation theory, at 500 eV and the k-point (¼, ¼, ¼). They were interpolated to 4×4×4 wavevectors. The long-ranged forces of the Born charges are left out in this cell, where the filled and empty levels at that k-point, which may be a defect's, lie within 0.5 eV, and the levels there are smeared by 0.05 eV. A mode's diffusivity sums its couplings to the others by the heat flux, and we gave that sum's delta function a Gaussian's standard deviation of 1.4 meV, which is four spacings of the lower half of the modes. The modes have Bose–Einstein statistics, and the structure is frozen at every temperature. Anharmonicity, the long free paths of sound waves, any electrons' heat and a film's interfaces are left out.", "known_error": "It failed its check, and can read far too low. For 17 films of silicon nitride, silicon and carbon at room temperature, it gave a median 0.7 of the measured value, and 0.4 to 1.0 for eight in ten. It told them apart no better than one constant does. Hydrogenated silicon came out at a third of the measured value, and a bulk diamond-like carbon at under a tenth. Three carbon films read 0.8 to 1.5 at room temperature, and 0.4 to 0.9 at 100 K.", "cautions": ["Some of these results are doubtful; see the notes after them."], "at_300_k_w_per_m_k": 0.919, "along_x_y_and_z_at_300_k_w_per_m_k": [1.03, 1.05, 0.676], "by_temperature_w_per_m_k": {"100 K": 0.422, "150 K": 0.626, "200 K": 0.764, "250 K": 0.856, "300 K": 0.919, "400 K": 0.997, "500 K": 1.04, "600 K": 1.07}, "notes_on_the_results": {"cautions": ["In this cell, halving or doubling the Gaussian changes the value at 100 K by 12%."]}}, "run_times": ["r²SCAN+rVV10 relaxation, perturbation theory and Allen–Feldman sums in our DFT code (100 atoms): 623 s on 16 vCPUs (AMD EPYC)."]}